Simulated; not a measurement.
{"formula": "Ra2MgPuO6", "space_group": "Fm-3m", "property": "effective masses", "method": {"name": "r²SCAN without spin–orbit coupling or phonons, as the bare bands' conductivity masses, averaged over each edge's carriers at 300 K", "program": "The DFT code and BoltzTraP2 26.3.1"}, "notes": ["The distance to the next band is the least at one k-point, among the states within 0.1 eV of the edge.", "The masses are averaged over magnetic domains.", "The moments are held in their order, which a real crystal may have lost at 300 K. Another order, even of nearly the same energy, can halve or double a heavy mass.", "In reality an actinide's 5f bands are much changed by spin–orbit coupling and by correlation, which are left out, so the figures for any edge that is made of them are only a rough guide.", "The remaining notes are on the crystal's structure and ground state.", "Nearly all the compounds of Ra from which the hull is built are copies of like elements' compounds, so a missing competing phase is likelier than usual.", "A partly filled 5f shell has several states in r²SCAN, and a calculation can end in one that is up to 0.1 eV per atom above the lowest, with another gap and another ranking of the magnetic orders.", "r²SCAN puts the filled 5f levels of plutonium too high and the empty ones too low, so the real gap may be much wider than r²SCAN's, as it was by 1.5 to 2 eV in our tests of three dioxides.", "With spin–orbit coupling a gap in r²SCAN is usually too narrow, so it needn't be nearer the real one than the gap without.", "r²SCAN can choose the wrong magnetic order, or give one to a crystal that really has none."], "caution": "Some of these results are doubtful; see the notes after them.", "structure": {"cell": {"a": 8.463}, "sites": [["Ra", "8c", 0.25, 0.25, 0.25], ["Mg", "4a", 0, 0, 0], ["Pu", "4b", 0.5, 0.5, 0.5], ["O", "24e", 0.2547, 0, 0]], "relaxed_in": "r²SCAN", "starting_structure": "a guess, made by putting other elements into another crystal's structure, with its cell estimated from like compounds, by learned potentials and a fit to DFT's volumes"}, "values": {"electron_mass_mₑ": 35, "electron_density_of_states_mass_mₑ": 23, "effective_density_of_conduction_states_at_300_K_per_cm3": 2.8e+21, "distance_to_the_next_conduction_band_of_its_spin_eV": 0.0, "hole_mass_mₑ": 4.9, "hole_density_of_states_mass_mₑ": 4.9, "effective_density_of_valence_states_at_300_K_per_cm3": 2.7e+20, "distance_to_the_next_valence_band_of_its_spin_eV": 0.97}, "ground_state": {"method": "r²SCAN", "program": "dft", "energy_above_hull_meV_per_atom": 0, "magnetic_order": "antiferromagnetic", "kind_of_order_is_decided_in_this_method": false}, "notes_on_the_results": {"notes": ["HSE06 puts a band edge in another valley, so the masses may differ from these.", "The gap of these bands, 0.79 eV, is well under HSE06's, 2.70, so their edges may be other states than the real ones, or have other shapes.", "The magnetic cell is twice as large as the crystal's primitive cell. That folds the bands, so the next band can be the same one, brought from another wavevector.", "The remaining notes are on the crystal's structure and ground state.", "The ground state's moments on plutonium are the spins alone, without the orbital moments that spin–orbit coupling brings. The real moments on plutonium, and their order, may be quite different, or they may vanish.", "The magnetic order is undecided, since the lowest states are too close to rank with confidence.", "The gap depends on the order: in r²SCAN and on the same k-points, another state, with a net moment of 2.0 μB per formula unit, has a gap that is 0.10 eV narrower.", "In its magnetic order, a distortion strains the crystal by up to 0.4%, which is averaged out in the structure that is given."], "on_the_method": {"known_error": "We have no test on magnets or on bands as narrow as its electrons' and holes', whose masses depend strongly on the functional, and whose real carriers often hop as small polarons."}}, "run_times": {"this_property": ["r²SCAN single point with band energies, 4 runs (20 atoms, 196 k-points, spin-polarised): from 27 s (bands at 28 k-points) to 9.6 min (bands at 320 k-points) on 16 vCPUs (Intel Xeon), summing to 13 min.", "BoltzTraP2, band interpolation and Boltzmann transport (20 atoms, 8 bands, 86 irreducible k-points): 5 s on 4 vCPUs (AMD EPYC).", "Together these used 3.6 vCPU-hours."]}}